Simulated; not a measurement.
{"step": "Ti(N(CH3)2)2Cl2* + SiCl3* → Ti(N(CH3)2)2Cl* + SiCl4*", "face": "C49-TiSi₂(021)", "about": "Part of a network of reactions for the thermal atomic layer deposition of TiSi2 on itself. The slab was cut from the crystal at rev-vdW-DF2's lattice (a = 3.537, b = 13.585, c = 3.572 Å), and is 8.6 Å thick, with its lowest 56% of atoms held and Si outermost. In rev-vdW-DF2 it had the lowest surface energy, by only 0.1%, of 34 endings of 9 low-index faces that aren't polar, each in its smallest cell, at chemical potentials midway between those of the film's equilibria with its two neighbouring solids. In rev-vdW-DF2's tests of this slab with Cl, CO and an adatom, a finer k-mesh than the energies' moved an energy of adsorption by up to 0.010 eV (0.7%), a wider cell (where the site was the same) by 0.01 eV (0.8%), and more held layers by 0.04 eV (3.3%), where the percentages are of those energies' mean size. By rev-vdW-DF2's static energies this ending would take up more Si even at the film's Si-poor limit, so a lone fragment here binds to a face that would probably be partly covered. The solid TiSi2 of a cycle's reactions is the usual form, against which this one's static energy is -0.015 eV an atom in rev-vdW-DF2. The film is taken to be this form of the crystal, though it may grow in another, or be amorphous.", "method": "Plane-wave PAW DFT in our DFT code. rev-vdW-DF2 made the structures and vibrations, from starts that learned potentials proposed, and r²SCAN+rVV10, optB88-vdW and RPBE are single points on those structures. optB88-vdW is close kin to rev-vdW-DF2, so their agreement shows little, and RPBE has no dispersion, so it binds large fragments too weakly. A star marks what is adsorbed. Each fragment is alone in its cell on a clean face, where a film that grows is crowded and rough. Energies are electronic, with no zero-point energy unless they say so. The slab is Ti42Si84, with its lowest 70 atoms held, in a cell of 1.90 nm² by 27.5 Å, with a dipole correction. Its k-mesh is 2×2 shifted for structures and 2×2 shifted for energies, which are extrapolated from a Gaussian smearing of 0.2 eV. Each energy had a search for lower electronic states. rev-vdW-DF2's also tested for a magnet, and the other methods have spin only where it found one. Wavenumbers are with the slab held still, so by the reduced mass the stretch of a bond to one of its atoms is too low, by up to about half where that atom is much the lighter. Reactants and products are each at their lowest found, and apart, from runs that aren't among those timed here. For a metal complex that any cycle doses, a whole silane, H2, O2, O3 and N2O, that is only among the forms in which it lands from the gas. Atoms count as bonded within 1.22 times the sum of their covalent radii plus 0.1 Å, and hollows of different stacking aren't told apart.", "search": "The learned potential PET-MAD began 18 scans and 40 guesses with the bonds half made, and refined the lowest, which it also tried at 24 other places. Another learned potential climbed from 32 copies of the lowest tops. DFT tried 3 of the lowest paths, and a lower one may exist. Moves between sites and conformers are taken to be faster than the step. One calculator jumped between all these structures, which is the likely cause of any warning on its trajectory's energy.", "known_errors": ["Against 15 barriers of small molecules on Ru, Rh, Ir and NiAl, derived from measurements (three are those of functionals that match molecular beams, one of them RPBE), the mean absolute error was 0.41 eV (46% of the mean size) in rev-vdW-DF2, 0.50 (55%) in r²SCAN+rVV10, 0.35 (39%) in optB88-vdW and 0.16 (18%) in RPBE. On average rev-vdW-DF2 put the 7 from the gas 0.56 eV (77%) too low, the 5 splittings on the surface 0.29 eV (31%) too low and the 3 recombinations 0.28 eV (22%) too high. In rev-vdW-DF2, 29 differences between them of over 0.2 eV (0.87 on average) were 58% off, and 86% had the right sign. So rev-vdW-DF2 missed our pass mark (0.2 eV and 25%, with differences under 50% off and 85% right in sign). RPBE met it. Trends between faces are barely tested. No measured case had a halogen, a precursor or a large ligand, or was on Mo or a silicide.", "In all 26 whole reactions that were checked against tabulated enthalpies (of metal halides, carbonyls and RuO₄), all four methods put the way from the gaseous precursor to the film too far uphill, by a mean 1.6 to 1.9 eV a molecule (47% to 57% of the mean size). Their spread doesn't show this error, and how it's shared among the steps is unknown.", "A random 162 steps were searched again on PET-MAD alone, about three times as hard and from another seed. In rev-vdW-DF2 its top was over 0.1 eV lower (about 14% of a typical barrier) in 24, and that much higher in 11. Only 10 of the lower ones were converged saddles that lead to the products, and those were at most 0.5 eV lower.", "As a test of the program alone, VASP made r²SCAN+rVV10 single points on the same structures for 1099 steps of smaller fragments without spin. Its barriers differed from our DFT code's by a mean 0.004 eV (0.6% of their mean size), and by at most 0.03."], "outcome": "The top is a saddle that was converged on DFT's forces, with a negative curvature along its mode. DFT relaxations from its two sides gave the structures before and after it. Those could stop at 0.05 eV/Å, so either may be a shelf and no true minimum.", "top_above_the_reactants_eV": {"rev-vdW-DF2": 1.23, "r²SCAN+rVV10": 1.48, "optB88-vdW": 1.18, "RPBE": 1.21, "range": "0.30 eV, 24% of their mean size (0.30 eV without RPBE)"}, "reaction_energy_eV": {"rev-vdW-DF2": 0.81, "r²SCAN+rVV10": 0.83, "optB88-vdW": 0.79, "RPBE": 0.28, "range": "0.55 eV, 81% of their mean size (0.04 eV without RPBE)", "signs": "agree"}, "rates": {"about": "By transition-state theory, at kT/h over the highest in free energy of the top and the two sides, with no tunnelling, diffusion or count of equivalent paths. Where two fragments meet, a constant is per site, and is to be multiplied by both coverages. The adsorbate's atoms vibrate harmonically on a rigid slab, with imaginary modes and those under 50 cm⁻¹ raised to that, which understates the entropy of what is loosely bound.", "°C": [200, 300, 400], "forward": {"rev-vdW-DF2_zero_point_change_to_the_top_eV": -0.04, "rev-vdW-DF2_prefactor_over_the_top_at_300_°C_per_s": "1.4e+13", "log10_rate_constant_per_s": {"rev-vdW-DF2": [0.5, 2.7, 4.3], "r²SCAN+rVV10": [-2.2, 0.5, 2.5], "optB88-vdW": [1.0, 3.2, 4.7], "RPBE": [0.6, 2.9, 4.4], "range": [3.2, 2.7, 2.2], "range_without_RPBE": [3.2, 2.7, 2.2]}}, "backward": {"rev-vdW-DF2_zero_point_change_to_the_top_eV": -0.06, "rev-vdW-DF2_prefactor_over_the_top_at_300_°C_per_s": "7.3e+12", "log10_rate_constant_per_s": {"rev-vdW-DF2": [9.0, 9.8, 10.3], "r²SCAN+rVV10": [6.5, 7.7, 8.5], "optB88-vdW": [9.3, 10.0, 10.5], "RPBE": [3.5, 5.2, 6.4], "range": [5.8, 4.8, 4.1], "range_without_RPBE": [2.8, 2.3, 2.0]}}}, "in_rev-vdW-DF2": {"apart": {"Ti(N(CH3)2)2Cl2*": "Ti to 2 Si and 1 Ti; N to 1 Si (×2); Cl to 1 Si and 1 Ti", "SiCl3*": "Si to 1 Si", "Ti(N(CH3)2)2Cl*": "Ti to 4 Si and 2 Ti; N to 1 Si (×2)", "SiCl4*": "no bond to the slab"}, "along_the_path": {"before": {"eV_against_the_top_on_the_structures_mesh": -0.63, "parting_Ti1–Cl21_Å": 2.48, "forming_Cl21–Si23_Å": 3.44, "bonded": "Ti to 2 Si and 2 Ti; N to 1 Si; Cl to 1 Ti (×2); Si to 1 Si"}, "top": {"eV_against_the_top_on_the_structures_mesh": 0.0, "parting_Ti1–Cl21_Å": 3.2, "forming_Cl21–Si23_Å": 2.33, "bonded": "Ti to 2 Si and 1 Ti; N to 1 Si; Cl to 1 Ti; Si to 1 Si; Cl to 1 Si"}, "after": {"eV_against_the_top_on_the_structures_mesh": -0.04, "parting_Ti1–Cl21_Å": 3.58, "forming_Cl21–Si23_Å": 2.15, "bonded": "Ti to 2 Si and 1 Ti; N to 1 Si; Cl to 1 Ti; Si to 1 Si; Cl to 1 Si"}}, "at_the_top": {"bonds_to_the_slab_Å": {"Ti1–Si(s)": [2.6, 2.84], "Ti1–Ti(s)": [3.27], "N6–Si(s)": [1.92], "Cl21–Ti(s)": [2.53], "Si23–Si(s)": [2.37], "Cl24–Si(s)": [2.29]}, "own_bonds_Å": {"Ti1–N6": 2.15, "C2–N6": 1.48, "N6–C7": 1.49, "Ti1–N15": 1.88, "C11–N15": 1.46, "N15–C16": 1.45, "Ti1–Cl20": 2.26, "Cl21–Si23": 2.33, "Cl22–Si23": 2.08, "Si23–Cl24": 2.5, "Si23–Cl25": 2.08}, "bader_charge_e": -1.0, "bader_charges_e": {"Ti1": 1.68, "C2": 0.28, "N6": -1.36, "C7": 0.28, "C11": 0.31, "N15": -1.07, "C16": 0.34, "Cl20": -0.6, "Cl21": -0.71, "Cl22": -0.72, "Si23": 1.75, "Cl24": -0.67, "Cl25": -0.72}, "work_function_eV": {"clean": 4.95, "with_it": 4.52}, "d_band_centre_of_the_bonded_atoms_when_clean_eV": 1.02, "largest_move_of_a_slab_atom_Å": 0.42, "wavenumbers_cm-1": "41i 34 49 51 57 66 69 75 83 94 104 110 122 129 149 157 169 170 176 186 195 202 208 216 226 256 259 262 272 275 308 337 349 382 431 495 498 519 567 874 912 995 1030 1042 1068 1080 1093 1122 1127 1190 1232 1382 1383 1402 1406 1411 1411 1423 1425 1428 1435 1444 1451 2882 2888 2896 2918 2933 2940 2965 2973 2976 3016 3021 3094", "structure_Å": "Ti1 0.00 0.00 1.90; C2 -2.82 1.00 2.47; H3 -3.62 1.74 2.26; H4 -2.79 0.81 3.55; H5 -3.07 0.06 1.96; N6 -1.51 1.53 2.02; C7 -1.26 2.78 2.80; H8 -2.12 3.46 2.69; H9 -0.37 3.30 2.43; H10 -1.12 2.54 3.86; C11 0.53 0.16 4.57; H12 0.79 1.06 5.15; H13 0.76 -0.74 5.17; H14 -0.57 0.17 4.42; N15 1.25 0.15 3.30; C16 2.68 0.19 3.49; H17 3.21 0.18 2.53; H18 2.98 1.11 4.04; H19 3.01 -0.68 4.08; Cl20 -1.07 -1.89 2.53; Cl21 1.82 2.60 1.53; Cl22 4.28 3.82 3.16; Si23 2.79 4.68 1.99; Cl24 3.93 6.88 2.24; Cl25 1.25 5.36 3.23; Ti(s) -0.51 -0.40 -1.31; Si(s) -1.26 1.84 0.15; Si(s) 1.84 -0.22 0.08; Ti(s) 1.18 2.34 -0.90; Si(s) 2.78 4.86 -0.37; Si(s) 4.37 7.42 0.05"}}, "notes": ["SiCl4* is taken as it lands from the gas, with no full bond from its Si to the slab. A form with one may be much lower, and may be the one in which it lands on another face.", "Whatever has over nine atoms other than H is in a wider cell than the rest. Each energy is taken against its own cell's clean slab.", "Past the top further bonds part, to give Ti(N(CH3)2)2Cl* + SiCl3* + Cl*, so the path doesn't end at the equation's products, and any backward rate follows only from detailed balance."], "run_times": ["a search for a fragment's poses with the learned potential PET-MAD (147 atoms): 2,726 s on 16 vCPUs (AMD EPYC).", "a search for a step's saddles with the learned potential PET-MAD (151 atoms): 2,503 s on 16 vCPUs (Intel Xeon).", "rev-vdW-DF2 search for a saddle and its ends in our DFT code, with the learned potential PET-MAD choosing the steps, 2 runs (151 atoms): 1,142 to 1,663 s each on 16 vCPUs (AMD EPYC).", "rev-vdW-DF2 relaxation of a slab in our DFT code (126 atoms): 64 s on 16 vCPUs (AMD EPYC).", "rev-vdW-DF2 single point on a slab in our DFT code, with a search for lower electronic states, 3 runs (126 to 151 atoms): 142 to 311 s each on 16 vCPUs (AMD EPYC, Intel Xeon).", "r²SCAN+rVV10 single point on a slab in our DFT code, with a search for lower electronic states, 2 runs (126 to 151 atoms): 208 to 318 s each on 16 vCPUs (AMD EPYC, Intel Xeon).", "optB88-vdW single point on a slab in our DFT code, with a search for lower electronic states, 2 runs (126 to 151 atoms): 80 to 140 s each on 16 vCPUs (AMD EPYC, Intel Xeon).", "RPBE single point on a slab in our DFT code, with a search for lower electronic states, 2 runs (126 to 151 atoms): 38 to 53 s each on 16 vCPUs (AMD EPYC).", "searches for saddles and their ends with a learned potential, and not DFT (151 atoms): 30 s on one shared H100.", "rev-vdW-DF2 force constants of an adsorbate by finite differences in our DFT code, 5 runs (151 atoms): 1,077 to 2,203 s each on 16 vCPUs (AMD EPYC, Intel Xeon)."]}